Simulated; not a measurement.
{"guest": "Si", "face": "Pd(100)", "about": "Si in place of Pd, from the face inwards. That bears on whether it gathers at the face of a growing film of Pd, or is buried in it.", "method": "Plane-wave PAW DFT in VASP 6.6.1, with its usual datasets at 450 eV. rev-vdW-DF2 made the structures, from the proposals of the learned potential PET-MAD. RPBE, BEEF-vdW and r²SCAN+rVV10 are single points on those, with all lengths scaled to each one's own lattice. The face is an ideal one, in a small cell with no other defect, and energies are electronic unless they say otherwise. The slab is Pd48, 9.7 Å thick with its lowest 16 atoms held, in a cell of 0.61 nm² by 23.3 Å. Its k-mesh is 3×3 for structures and 5×5 for energies, which are extrapolated from a Gaussian smearing of 0.2 eV, and have a dipole correction. The slab's runs have no spin, and each state was tested for a magnet from one start in rev-vdW-DF2. Against rev-vdW-DF2's, lengths are +1.8% in RPBE, +1.8% in BEEF-vdW, -0.3% in r²SCAN+rVV10. The guest is counted from solid Si, and the atom that it replaces from solid Pd.", "search": "One Pd atom was replaced in each of 3 of its planes. At each site, PET-MAD relaxed 32 starts up to 1.5 Å off the site, and DFT the lowest one or two that stayed within 2.4 Å of it and left the other atoms on theirs. Any structure in which whole planes of the film had slid was set aside, even if lower, since these values are for the unfaulted film. The guest may be lower between the atoms, on top of the face, or where a neighbour has filled the site, none of which is sought here, and nor is any barrier.", "known_errors": ["Our check against measurements, mostly quoted ones, had only lone atoms in pure metals, with no halogen and only two on a lattice site. It added the interstitials' zero-point energies. For the deepest H's energy against the enthalpy of solution in the bulk, in 14 cases (H), rev-vdW-DF2 was off by a mean 0.11 eV (24% of their mean size), and by 21% in the changes between them, which met our mark. The first figure is 42% in RPBE, 52% in BEEF-vdW and 23% in r²SCAN+rVV10. For the face's state against the deepest, beside the enthalpy of segregation, in 15 cases (C, S, Si and H), rev-vdW-DF2 was off by a mean 0.29 eV (23% of their mean size), and by 56% in the changes between them, which missed our mark. The first figure is 25% in RPBE, 25% in BEEF-vdW and 30% in r²SCAN+rVV10. Those on a lattice site were off by 0.70 eV (50%) and 0.75 eV (79%), against measurements that we had marked beforehand as weak.", "In random samples, the differences between a case's states and tops moved by a mean 0.01 eV (1% of their mean size) and at most 0.10 eV, in 174 cases, with two more k-points each way in rev-vdW-DF2. Lone atoms' formation energies then moved by a mean 0.01 eV (1% of their mean size) and at most 0.14 eV, in 171 cases. The Bader charges' grid wasn't tested.", "Our DFT code, a second code with its own datasets, differed on the energies between states and tops by a mean 0.02 eV (1% of their mean size) and at most 0.14 eV, in 122 cases, and in r²SCAN+rVV10 by a mean 0.02 eV (1% of their mean size) and at most 0.15 eV, in 122 cases. It didn't repeat the formation energies.", "On lattice sites, a larger slab moved those differences in rev-vdW-DF2 by a mean 0.11 eV (13% of their mean size) and at most 0.53 eV, in 18 cases, and the formation energies by a mean 0.09 eV (5% of their mean size) and at most 0.59 eV, in 20 cases.", "Between the atoms, a larger slab moved those differences in rev-vdW-DF2 by a mean 0.08 eV (4% of their mean size) and at most 0.37 eV, in 9 cases, and the formation energies by a mean 0.05 eV (4% of their mean size) and at most 0.20 eV, in 9 cases.", "With three times the starts, on the same potential, 1 of 119 states and 1 of 15 tops were new or over 0.05 eV lower."], "sites": [{"site_under_the_outermost_atoms_Å": 0.0, "the_guest_lies": "in the site", "formation_energy_eV": {"rev-vdW-DF2": -2.25, "RPBE": -2.19, "BEEF-vdW": -2.11, "r²SCAN+rVV10": -2.37, "range": "0.26 eV, 12% of their mean size", "signs": "agree"}, "energy_over_that_at_3.9_Å_eV": {"rev-vdW-DF2": -0.25, "RPBE": -0.33, "BEEF-vdW": -0.31, "r²SCAN+rVV10": -0.32, "range": "0.08 eV, 26% of their mean size", "signs": "agree"}, "in_rev-vdW-DF2": {"move_off_the_site_Å": 0.36, "height_over_the_clean_face's_outermost_atoms_Å": -0.36, "nearest_neighbours_Å": {"Pd": [2.49, 2.49, 2.49, 2.5, 2.53, 2.53, 2.53, 2.53]}, "bader_charge_e": 0.87, "largest_move_of_a_film_atom_Å": 0.33, "it_and_its_neighbours_Å": "Si 0.00 0.00 -0.36; Pd 1.73 -1.73 0.10; Pd -1.73 -1.73 0.10; Pd 1.74 1.73 0.10; Pd -1.74 1.73 0.10; Pd 0.00 1.95 -1.97; Pd -1.95 0.00 -1.97; Pd 0.00 -1.96 -1.97; Pd 1.96 0.00 -1.97"}}, {"site_under_the_outermost_atoms_Å": 1.9, "the_guest_lies": "in the site", "formation_energy_eV": {"rev-vdW-DF2": -2.06, "RPBE": -1.95, "BEEF-vdW": -1.85, "r²SCAN+rVV10": -2.12, "range": "0.27 eV, 14% of their mean size", "signs": "agree"}, "energy_over_that_at_3.9_Å_eV": {"rev-vdW-DF2": -0.07, "RPBE": -0.08, "BEEF-vdW": -0.05, "r²SCAN+rVV10": -0.07, "range": "0.03 eV, of values near zero", "signs": "agree"}, "in_rev-vdW-DF2": {"move_off_the_site_Å": 0.13, "height_over_the_clean_face's_outermost_atoms_Å": -1.81, "nearest_neighbours_Å": {"Pd": [2.59, 2.59, 2.59, 2.6, 2.72, 2.72, 2.72, 2.72, 2.8, 2.8, 2.8, 2.81]}, "bader_charge_e": 0.78, "largest_move_of_a_film_atom_Å": 0.07, "it_and_its_neighbours_Å": "Si 0.00 0.00 -1.81; Pd 0.00 -1.90 -0.05; Pd 0.00 1.90 -0.05; Pd 1.91 0.00 -0.05; Pd -1.91 0.00 -0.05; Pd -1.92 -1.92 -1.95; Pd -1.92 1.92 -1.95; Pd 1.92 -1.92 -1.95; Pd 1.92 1.93 -1.95; Pd 1.91 0.00 -3.85; Pd 0.00 -1.91 -3.86; Pd -1.91 0.00 -3.86; Pd 0.00 1.91 -3.86"}}, {"site_under_the_outermost_atoms_Å": 3.9, "the_guest_lies": "in the site", "formation_energy_eV": {"rev-vdW-DF2": -1.99, "RPBE": -1.87, "BEEF-vdW": -1.8, "r²SCAN+rVV10": -2.05, "range": "0.25 eV, 13% of their mean size", "signs": "agree"}, "in_rev-vdW-DF2": {"move_off_the_site_Å": 0.03, "height_over_the_clean_face's_outermost_atoms_Å": -3.85, "nearest_neighbours_Å": {"Pd": [2.66, 2.67, 2.67, 2.68, 2.71, 2.71, 2.72, 2.72, 2.74, 2.75, 2.75, 2.75]}, "bader_charge_e": 0.7, "largest_move_of_a_film_atom_Å": 0.07, "it_and_its_neighbours_Å": "Si 0.00 0.00 -3.85; Pd -1.91 0.00 -1.99; Pd 0.01 -1.91 -1.99; Pd 0.01 1.91 -1.99; Pd 1.92 0.00 -1.99; Pd -1.91 1.92 -3.90; Pd -1.91 -1.92 -3.90; Pd 1.92 1.92 -3.90; Pd 1.92 -1.92 -3.90; Pd -1.91 0.00 -5.82; Pd 0.01 -1.92 -5.82; Pd 0.01 1.92 -5.82; Pd 1.92 0.00 -5.82"}}], "run_times": ["rev-vdW-DF2 single points on a crystal at several volumes in VASP, 2 runs (1 to 2 atoms): 374 to 395 s each on 16 vCPUs (AMD EPYC).", "RPBE single points on a crystal at several volumes in VASP, 2 runs (1 to 2 atoms): 23 to 25 s each on 16 vCPUs (AMD EPYC).", "BEEF-vdW single points on a crystal at several volumes in VASP, 2 runs (1 to 2 atoms): 225 to 395 s each on 16 vCPUs (AMD EPYC, Intel Xeon).", "r²SCAN+rVV10 single points on a crystal at several volumes in VASP, 2 runs (1 to 2 atoms): 84 to 367 s each on 16 vCPUs (AMD EPYC).", "a search with the learned potential PET-MAD, 4 runs (48 atoms): 35 to 62 s each on 16 vCPUs (AMD EPYC).", "rev-vdW-DF2 relaxation of a slab in VASP, with the learned potential PET-MAD choosing the steps, 6 runs (48 atoms): 507 to 1,150 s each on 16 vCPUs (AMD EPYC).", "rev-vdW-DF2 single point on a slab in VASP, with Bader's charges by critic2, 4 runs (48 atoms): 614 to 845 s each on 16 vCPUs (AMD EPYC, Intel Xeon).", "RPBE, BEEF-vdW and r²SCAN+rVV10 single points on a slab in VASP, 4 runs (48 atoms): 1,870 to 3,133 s each on 16 vCPUs (AMD EPYC, Intel Xeon).", "rev-vdW-DF2 test for spin in VASP, 4 runs (48 atoms): 1,107 to 1,674 s each on 16 vCPUs (AMD EPYC, Intel Xeon)."]}